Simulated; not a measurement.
{"formula": "Sc6CuAu5", "space_group": "Cmmm", "property": "electric field gradients and quadrupole couplings", "method": {"name": "r²SCAN", "program": "dft", "known_error": "These runs use's own PAW data, which differ from the ground state's."}, "notes": ["The gradients are for atoms at rest. Vzz is the tensor's principal value of largest size. A coupling is the size of eQVzz/h, for the isotope's tabulated quadrupole moment Q (Stone, IAEA, INDC(NDS)-0833, 2021). A site's number counts its element's sites in the structure's order.", "Spin–orbit coupling is left out, which can move the gradients at and beside Au. In our tests it moved some heavy elements' by next to nothing, and Bi's in Bi₂Se₃ by over half."], "caution": "Some of these results are doubtful; see the notes after them.", "values": {"sites": {"Sc1": {"Vzz_1e21_V_per_m2": 0.52, "asymmetry": 0.81, "isotope": "45Sc", "quadrupole_coupling_size_MHz": 2.79, "highest_NQR_line_MHz": 0.556}, "Sc2": {"Vzz_1e21_V_per_m2": 1.12, "asymmetry": 0.38, "isotope": "45Sc", "quadrupole_coupling_size_MHz": 5.96, "highest_NQR_line_MHz": 1.26}, "Cu": {"Vzz_1e21_V_per_m2": 0.75, "asymmetry": 0.03, "isotope": "63Cu", "quadrupole_coupling_size_MHz": 3.96, "highest_NQR_line_MHz": 1.98}, "Au1": {"Vzz_1e21_V_per_m2": -12.2, "asymmetry": 0.01, "Vzz_axis": "along c", "isotope": "197Au", "quadrupole_coupling_size_MHz": 161, "highest_NQR_line_MHz": 80.5}, "Au2": {"Vzz_1e21_V_per_m2": -6.03, "asymmetry": 0.67, "Vzz_axis": "along a", "isotope": "197Au", "quadrupole_coupling_size_MHz": 79.8, "highest_NQR_line_MHz": 42.8}, "Au3": {"Vzz_1e21_V_per_m2": 1.51, "asymmetry": 0.04, "Vzz_axis": "along c", "isotope": "197Au", "quadrupole_coupling_size_MHz": 19.9, "highest_NQR_line_MHz": 9.97}}}, "structure": {"cell": {"a": 4.736, "b": 14.32, "c": 6.738}, "sites": [["Sc", "4k", 0, 0, 0.2506], ["Sc", "8n", 0, 0.335, 0.2454], ["Cu", "2b", 0.5, 0, 0], ["Au", "2c", 0.5, 0, 0.5], ["Au", "4i", 0, 0.155, 0], ["Au", "4j", 0, 0.1733, 0.5]], "relaxed_in": "r²SCAN", "starting_structure": "a calculated one from the Alexandria database"}, "ground_state": {"method": "r²SCAN", "program": "dft", "energy_above_hull_meV_per_atom": 3, "magnetic_order": "none"}, "notes_on_the_results": {"notes": ["At Au3, a coarser mesh of k-points changes the gradient by 12%.", "By Löwdin's projections in the DFT code, Au1's d orbitals hold 9.59 electrons, and dxy + dx²−y² − (dxz + dyz)/2 − dz² is +0.01, with z along the axis of Vzz; Au2's d orbitals hold 9.58 electrons, and dxy + dx²−y² − (dxz + dyz)/2 − dz² is +0.01, with z along the axis of Vzz; Au3's d orbitals hold 9.60 electrons, and dxy + dx²−y² − (dxz + dyz)/2 − dz² is 0.00, with z along the axis of Vzz. These counts move charge from anions to cations, so they compare only between sites with like neighbours, and to about 0.03 electron. A positive imbalance makes Vzz more positive, but uneven p orbitals, which aren't counted, often outweigh it.", "The gradient at Au1, Au2 and Au3 is less sure than the known error says. Those of linear gold(I) were 11 to 38% too small, and those of square-planar gold(III) up to 1.9 mm/s off, most of all where the measured one is near zero.", "At Sc1, Sc2 and Cu, a coarser mesh of k-points may change the gradient by up to a quarter, or by 0.04 × 10²¹ V/m² where it is small.", "Where the asymmetry is near 1, Vzz's sign and axis say little."]}, "run_times": {"this_property": ["r²SCAN single point with electric field gradients (12 atoms, 900 k-points): 2.5 min on 4 vCPUs (Intel Xeon).", "r²SCAN single point with electric field gradients on a coarser k-mesh as a check (12 atoms, 384 k-points): 63 s on 4 vCPUs (Intel Xeon).", "r²SCAN single point (12 atoms, 384 k-points): 64 s on 4 vCPUs (AMD EPYC).", "Together these used 19 vCPU-minutes."]}}